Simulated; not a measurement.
{"formula": "Ba3AgFe2O9", "space_group": "P-3m1", "property": "orbital make-up of the electronic states", "method": {"name": "r²SCAN+U (U = 2.5 eV on Fe), with Löwdin's projections of the states", "program": "our DFT code", "known_error": "In our tests on eleven compounds of Cr to Ni, VASP's U, which acts on other orbitals than our DFT code's, gave the d states 1 to 9 points more of the valence edge, in one made the lowest empty state another band's, and moved the d states' centre up by up to 0.4 eV and the anion's p down by up to 0.6 in the five where those were compared, while another choice of orbitals often changes a share by 10 to 60% of itself."}, "notes": ["Our DFT code projects the states on free atoms' orbitals, made orthogonal by Löwdin's method, and our own script averages over energy, so counts and shares are approximate.", "A shell's centre is the mean energy of the middle 80% of its filled states, over all its element's atoms, and its marks are the means around their 10% and 90% points. Its count includes its share of the bonds, so a formally empty shell has one too.", "What a shell has below the lowest energy that is counted, as in the 2s bands of N, O and F, is left out, so its count can be short.", "Energies are from the Fermi level, and states are counted down to −12 eV, or −17 for Ba 5p. A shell may have gaps between its marks, so its centre is a mean and needn't be a level. Weight in a distant band can pull a mark far out, and the centre too.", "The U lowers the filled states of the shell that it acts on and raises the empty ones, so these figures depend on its size.", "Densities of states are of both spins, and are converged to about 5%, except beside narrow peaks and in dips. Those at the Fermi level are averaged over about 0.1 eV, so beside a steep edge they take in its tail.", "The rest of the states lies in shells that aren't named, such as most elements' outer s, or in no orbital, as between the atoms. Most metals' empty p shells aren't projected on, so their neighbours' counts and shares take in part of that weight.", "The empty d shell of Ba is projected on for the shares, and not for the counts.", "The d shell of Ba is wide enough to take in part of the neighbours' states, so its weight at the Fermi level can be too high.", "These states are calculated without spin–orbit coupling, which would split Ba 5p.", "The remaining notes are on the crystal's structure and ground state.", "r²SCAN+U can choose the wrong magnetic order, or give one to a crystal that really has none."], "caution": "The crystal's structure or ground state is in some doubt; see the notes after the results.", "values": {"filled_shells": {"Ag 4d": {"electrons_per_atom": 9.0, "centre_eV": -4.47, "lower_mark_eV": -6.1, "upper_mark_eV": -1.3}, "Ba 5p": {"electrons_per_atom": 5.9, "centre_eV": -10.0, "lower_mark_eV": -10.4, "upper_mark_eV": -8.2}, "Fe 3d": {"electrons_per_atom": 5.7, "centre_eV": -5.58, "lower_mark_eV": -6.7, "upper_mark_eV": -1.9}, "O 2p": {"electrons_per_atom": 5.1, "centre_eV": -2.03, "lower_mark_eV": -5.4, "upper_mark_eV": -0.5}}, "states_at_the_fermi_level_per_eV_per_atom": 0.18, "mean_states_per_eV_per_atom_in_ranges_from_the_fermi_level": {"−1.5 to 0 eV": 1.15, "−0.3 to 0 eV": 0.39, "0 to 0.3 eV": 0.24, "0 to 1.5 eV": 0.16}, "shares_at_the_fermi_level_percent": {"O 2p": 79, "Ag 4d": 11, "Fe 3d": 5, "Ba 5d": 1, "the rest": 4}, "states_at_the_fermi_level_per_eV_per_atom_of_its_element": {"Ag 4d": 0.29, "Ba 5d": 0.005, "Fe 3d": 0.073, "O 2p": 0.24}}, "structure": {"cell": {"a": 5.678, "c": 6.955}, "sites": [["Ag", "1a", 0, 0, 0], ["Ba", "1b", 0, 0, 0.5], ["Ba", "2d", "1/3", "2/3", 0.1671], ["Fe", "2d", "1/3", "2/3", 0.6636], ["O", "3f", 0.5, 0, 0.5], ["O", "6i", 0.1742, 0.8258, 0.82]], "relaxed_in": "r²SCAN+U (U = 2.5 eV on Fe)", "starting_structure": "a calculated one from the Alexandria database"}, "ground_state": {"method": "r²SCAN+U", "program": "our DFT code", "energy_above_hull_meV_per_atom": 80, "magnetic_order": "antiferromagnetic"}, "notes_on_the_results": {"notes": ["Within 1.5 eV of the Fermi level the density of states, per eV and atom and averaged over about 0.1 eV, is highest (1.63) at −1.15 eV. It stays above half of that from −1.78 to −0.28 eV, which reaches beyond those 1.5 eV. Within 1.5 eV of the Fermi level it is lowest (0.10) at +0.60 eV.", "The remaining notes are on the crystal's structure and ground state.", "The electrons with a U may settle in several states, and this is the lowest that a search found in this cell.", "The crystal comes out as a metal with its U, which suits insulators: a U favours moments, and an order of charges or orbitals that would open a gap can be missed."]}, "run_times": {"this_property": ["Our DFT code, r²SCAN+U single point with density of states, 2 runs (30 atoms, 147 k-points, 980-point k-mesh for the density of states, spin-polarised): 79 to 82 s each on 16 vCPUs (AMD EPYC).", "Of these, the runs added for the analysis of the shells (methods run: r²SCAN+U) used 21 vCPU-minutes.", "Of these, the runs added for the analysis of the Fermi level (methods run: r²SCAN+U) used 22 vCPU-minutes.", "A calculation may also rest on runs that weren't added for it."]}}